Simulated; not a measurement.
{"formula": "SrBiCuOSe2", "space_group": "P2_1/m", "property": "spin–orbit splittings at the band edges", "method": {"name": "r²SCAN with spin–orbit coupling", "program": "dft", "known_error": "In our tests on 11 semiconductors with no atom heavier than tellurium, r²SCAN's split-off energies were typically 5% under the measured ones (in Carrier and Wei, arXiv:cond-mat/0403409), while its gaps are usually too narrow, and its spin splittings have had only one test against measurement (Sakano et al., arXiv:1205.3005)."}, "notes": ["The bands, and so the gap, were made self-consistent with spin–orbit coupling, with no atom moved.", "The crystal has an inversion, which with time reversal keeps every level twofold, so no band's spins are split.", "Coordinates of k are in the reciprocal axes of the conventional cell.", "The remaining notes are on the crystal's structure and ground state.", "r²SCAN puts Cu's and Ag's filled d levels too high, so such a compound's gap is typically 0.6 to 1.1 eV too narrow, and can close.", "With spin–orbit coupling a gap in r²SCAN is usually too narrow, so it needn't be nearer the real one than the gap without."], "values": {"r²SCAN_gap_without_the_coupling_eV": 1.28, "r²SCAN_gap_with_the_coupling_eV": 0.84, "valence_top_at": "zone-boundary point k = (0.5, 0, 0)", "conduction_bottom_at": "near k = (0, 0, 0.33)", "valence_spin_splitting_meV": 0, "valence_spin_splitting_coefficient_α_eV_Å": 0, "conduction_spin_splitting_meV": 0, "conduction_spin_splitting_coefficient_α_eV_Å": 0}, "structure": {"cell": {"a": 7.664, "b": 4.055, "c": 9.259, "beta": 113.89}, "sites": [["Sr", "2e", 0.1496, 0.25, 0.4122], ["Bi", "2e", 0.6108, 0.25, 0.2031], ["Cu", "2e", 0.8705, 0.25, 0.9679], ["O", "2e", 0.8295, 0.25, 0.4267], ["Se", "2e", 0.131, 0.25, 0.8724], ["Se", "2e", 0.5878, 0.25, 0.71]], "relaxed_in": "r²SCAN", "starting_structure": "a calculated one from the Open Quantum Materials Database"}, "ground_state": {"method": "r²SCAN", "program": "dft", "energy_above_hull_meV_per_atom": 3, "magnetic_order": "none"}, "notes_on_the_results": {"notes": ["Without the coupling, neither edge is a threefold level that lies clear of the other bands, so no split-off energy is given."]}, "run_times": {"this_property": ["r²SCAN+SOC single point with band energies (12 atoms, 36 k-points, with a search for the band edges over many further k-points): 16 s on 16 vCPUs (AMD EPYC)."]}}